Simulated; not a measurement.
{"formula": "ZrTiF6", "space_group": "R-3m", "property": "dielectric response", "method": {"name": "r²SCAN+U (U = 1.4 eV on Ti) finite displacements for the vibrations and the Born charges, by forces and Berry phases, and HSE06 perturbation theory for the electronic permittivity, at 0 K, in its magnetic order and averaged over that order's domains", "program": "dft", "known_error": "In our tests of this method on magnetic insulators in which HSE06 gave a value, most of them with a U, the electronic permittivity was typically 5% from the measured one (12 crystals, whose mean errors reached 10%), and the static one typically 7% (15, many measured at room temperature, whose mean errors reached 21%)."}, "notes": ["Perturbation theory here doesn't take r²SCAN with spin, so the electronic permittivity is HSE06's, on the same structure.", "The indices and the reflectance, at normal incidence, hold well below the gap and above the vibrations, and the polarisability is by Clausius and Mossotti's relation. A single permittivity is a mean over directions, and the single index and the reflectance follow from the mean electronic permittivity. The principal indices are listed lowest first, and the birefringence is their spread.", "Tensors have x along a and y in the plane of a and b, and a Born tensor is that of the atom at its site's listed position, with a row for each direction of the field.", "The listed frequencies are harmonic, at Γ and transverse, with each degenerate set given once. Stability away from Γ wasn't calculated.", "The remaining notes are on the crystal's structure and ground state.", "In our tests on five chlorides and bromides, the gap in r²SCAN with a U was up to 1.5 eV too narrow. We have tested no fluoride, whose gap may be several eV too narrow.", "r²SCAN+U can choose the wrong magnetic order, or give one to a crystal that really has none.", "With a U, an order of the d orbitals can distort a crystal far more than it really does."], "caution": "Some of these results are doubtful; see the notes after them.", "values": {"static_permittivity": 5.02, "electronic_permittivity": 2.43, "ionic_permittivity": 2.59, "refractive_index": 1.56, "principal_refractive_indices": [1.548, 1.563, 1.563], "birefringence": 0.015, "reflectance_below_the_gap": 0.048, "electronic_polarisability_Å3_per_formula_unit": 10.9, "static_permittivity_tensor": [[4.98, 0, 0], [0, 4.98, 0], [0, 0, 5.09]], "electronic_permittivity_tensor": [[2.44, 0, 0], [0, 2.44, 0], [0, 0, 2.4]], "born_charges_e": [{"site": "Zr", "mean": 4.97, "tensor": [[5.02, 0, 0], [0, 5.02, 0], [0, 0, 4.87]]}, {"site": "Ti", "mean": 2.14}, {"site": "F", "mean": -1.19, "tensor": [[-1.52, 0.57, -0.7], [0.57, -0.87, 0.4], [-0.75, 0.43, -1.17]]}], "infrared_active_frequencies_cm-1": [133, 191, 211, 296, 311, 505, 508], "permittivity_that_each_adds": [0.11, 0.5, 0.75, 0.0, 0.01, 0.39, 0.82], "other_optical_frequencies_cm-1": [20, 23, 162, 225, 229, 479, 593], "highest_polar_longitudinal_frequency_cm-1": 629}, "structure": {"cell": {"a": 5.866, "c": 14.2}, "sites": [["Zr", "3a", 0, 0, 0], ["Ti", "3b", 0, 0, 0.5], ["F", "18h", 0.1622, 0.8378, 0.082]], "relaxed_in": "r²SCAN+U (U = 1.4 eV on Ti)", "starting_structure": "a measured one from the Crystallography Open Database"}, "ground_state": {"method": "r²SCAN+U", "program": "dft", "energy_above_hull_meV_per_atom": 34, "magnetic_order": "antiferromagnetic"}, "notes_on_the_results": {"notes": ["Of the 2.59 that the ions add to the mean permittivity, 0.82 comes from the vibration at 508 cm⁻¹ (kinetic energy 81% F and 17% Zr), 0.75 from that at 211 cm⁻¹ (74% F and 19% Zr) and 0.50 from that at 191 cm⁻¹ (71% F, 16% Ti and 13% Zr). The lowest vibration that adds 0.1 or more is at 133 cm⁻¹ (100% F), and adds 0.11. The polar vibrations' mean frequency, weighted by what each adds and taken over inverse squares, is 249 cm⁻¹.", "The lowest optical vibration's kinetic energy is 100% F, and the highest one's 100% F.", "The lowest vibration at Γ, at 20 cm⁻¹, is too near zero to tell whether the crystal would distort.", "Where the gap without exact exchange is narrow or closed, as it is here, HSE06's electronic permittivity can be far off.", "The structure's symmetry forbids piezoelectricity.", "For comparison, the crystal was relaxed again and calculated wholly in PBEsol, with a U of 4 eV on Ti. Its volume there is 0.7% larger. That gives a mean electronic permittivity of 2.39 and a static one of 5.05, with the lowest vibration at 32 cm⁻¹. That relaxation, and any run in PBEsol with phonons or Berry phases, count in this record's times, but not in its values.", "The remaining notes are on the crystal's structure and ground state.", "The crystal's structure is within 0.1 Å of space group Fm-3m.", "The crystal's relaxation began in space group Fm-3m with 8 atoms in the primitive cell, and didn't keep that symmetry."]}, "run_times": {"this_property": ["r²SCAN+U finite-difference Γ-point phonons with their ground state (16 atoms, 60 k-points, spin-polarised): 16 min on 16 vCPUs (AMD EPYC).", "r²SCAN+U single point with Berry-phase polarisation, 15 runs (16 atoms, 100 k-points, spin-polarised): 46 s to 1.7 min each on 16 vCPUs (AMD EPYC), summing to 20 min.", "HSE06 single point (16 atoms, 18 k-points, spin-polarised): 1.9 min on 16 vCPUs (AMD EPYC).", "HSE06 DFPT permittivity and Born charges with their ground state (16 atoms, 18 k-points, 96-point k-mesh for the field's response in a reduced basis, 2×2×2 k-mesh for the exact exchange in that response, spin-polarised): 65 min on 32 vCPUs (AMD EPYC).", "PBEsol+U single point, 4 runs (16 atoms, spin-polarised): from 8 s (24 k-points, light settings) to 17 s (36 k-points) on 4 vCPUs (AMD EPYC), summing to 48 s.", "PBEsol+U search for the lowest filling of the orbitals, 2 runs (16 atoms, 8 k-points, spin-polarised, light settings): 6 to 39 s each on 4 vCPUs (AMD EPYC).", "PBEsol+U relaxation, 2 runs (16 atoms, spin-polarised): 13 s (36 k-points, 7 steps) and 18 s (150 k-points, 2 steps) on 16 vCPUs (AMD EPYC).", "PBEsol+U single point with band energies, 2 runs (16 atoms, 150 k-points, spin-polarised): 13 s (bands at 40 k-points) and 25 s (bands at 97 k-points) on 16 vCPUs (AMD EPYC).", "PBEsol+U DFPT Γ-point phonons, permittivity and Born charges with their ground state (16 atoms, 60 k-points, 96-point k-mesh for the field's response in a reduced basis, spin-polarised): 13 min on 16 vCPUs (AMD EPYC).", "Together these used 49 vCPU-hours."]}}